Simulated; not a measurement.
{"formula": "CrZr6I12", "space_group": "R-3", "property": "band gap under pressure", "method": {"name": "r²SCAN+rVV10, from cells of slightly less and more volume with the shape and atoms relaxed, at 0 K", "program": "dft", "known_error": "In our tests of r²SCAN on nine mostly stiff crystals without moments, the gap's dE/d ln V was on average 1.0 eV from the measured one and its dE/dP 7 meV per GPa, though a soft crystal's error per GPa can be many times that."}, "notes": ["The slopes leave out spin–orbit coupling, which can change them.", "The remaining notes are on the crystal's structure and ground state.", "r²SCAN puts the magnetic metals Cr, Fe and Co too low in energy beside many of their compounds, so this crystal's energy above the hull may be too high."], "caution": "Some of these results are doubtful; see the notes after them.", "values": {"gap_slope_with_pressure_meV_per_GPa": -41.3, "gap_slope_with_log_volume_eV": 0.89, "least_direct_gap_slope_with_log_volume_eV": 0.69, "hydrostatic_bulk_modulus_GPa": 21.5}, "structure": {"cell": {"a": 14.855, "c": 10.134}, "sites": [["Cr", "3a", 0, 0, 0], ["Zr", "18f", 0.0434, 0.151, 0.8578], ["I", "18f", 0.0241, 0.5874, 0.6652], ["I", "18f", 0.0516, 0.1789, 0.3289]], "relaxed_in": "r²SCAN+rVV10", "starting_structure": "a calculated one from the Materials Cloud three-dimensional crystals database, as copied in the data set Massive Atomic Diversity"}, "ground_state": {"method": "r²SCAN+rVV10", "program": "dft", "energy_above_hull_meV_per_atom": 1, "band_gap_eV": 1.06, "band_gap_with_spin_orbit_eV": 1.04, "magnetic_order": "none"}, "notes_on_the_results": {"notes": ["With 2% less and more volume (steps of 0.02 in ln V), and the shape and atoms relaxed, the pressure changes by +0.47 and −0.39 GPa, which is a bulk modulus of 21.5 GPa. Each 1% of volume changes a by 0.28% and c by 0.43%.", "The r²SCAN+rVV10 gap changes by −18 meV when squeezed and by +17 meV when stretched, so dE/d ln V is 0.89 eV and dE/dP is −41.3 meV per GPa.", "The least direct gap changes by −14 meV when squeezed and by +14 meV when stretched, so its dE/d ln V is 0.69 eV and its dE/dP is −31.9 meV per GPa.", "A slope of under 1 eV in the volume is within the method's error, so even its sign is unsure.", "The remaining notes are on the crystal's structure and ground state.", "At its size, the gap in r²SCAN+rVV10 is typically 20 to 40% too narrow, by our tests, and can be under half the real one."]}, "run_times": {"this_property": ["r²SCAN+rVV10 relaxation in a fixed cell, 5 runs (19 atoms, 4×4×4 k-mesh): from 12 s (1 step) to 44 s (5 steps) on 16 vCPUs (AMD EPYC), summing to 2.2 min.", "r²SCAN+rVV10 single point with band energies, 3 runs (19 atoms, 3×3×3 k-mesh, bands at 18 k-points): 10 to 18 s each on 16 vCPUs (AMD EPYC), summing to 42 s.", "Together these used 46 vCPU-minutes."]}}